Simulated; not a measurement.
{"series": "Reduction of W(V) with n × chloride, at a net charge of 0, to W(IV), with a proton for each electron", "what_changes": "the number of ligands, n", "about": "These values are gathered from the members' own records, and the series may have further members that aren't given here. A pair of members is compared in the methods that have both. The methods disagree on it if two put it in opposite orders, each by more than any stated margin, and it's otherwise too close to tell if one is within that margin. Signs are counted likewise. A percentage is null where the mean size is within the margin. Agreement between methods doesn't show that they're right.", "quantities": [{"quantity": "standard potential against the hydrogen electrode, in V, with 12 outer waters", "methods_and_checks": ["Single points in def2-TZVPD and SMD water, with any CCSD(T) in a local approximation (DLPNO) and near its basis limit, on B3LYP-D4's structures and vibrations of the lowest forms that a learned potential proposed, at 25 °C. Any CCSD(T) has ωB97M-V's outer waters. All methods share their arrangements, which scatter by about 6 kJ/mol a solute, so small differences between members may be chance. Against 76 potentials that were measured, or follow from measured constants, ωB97M-V's values with 12 outer waters were 0.20 V off on average (34% of their mean size), with a mean error of +0.12. The other methods' average misses were: PBE0-D3(BJ) 0.19, r²SCAN-D4 0.31, CCSD(T) 0.08 (on 12). Between like-charged cases that differ only in the ion or the ligand, the 104 changes were off by 35% of their measured mean size, and 96% of the 83 of 0.2 V or more had the right sign. Within one oxidation state, the 46 changes were off by 14% of their measured mean size, and 100% of the 35 of 0.2 V or more had the right sign. The check of ωB97M-V, whose marks were 0.3 V, 50% and 85%, was passed."], "members": [{"member": "n = 1", "note": "[WOCl(OH)₂(H₂O)₂] + H⁺ + e⁻ ⇌ [WCl(OH)₃(H₂O)₂].", "ωB97M-V": -0.55, "PBE0-D3(BJ)": -0.6, "r²SCAN-D4": -0.81}, {"member": "n = 2", "note": "[WOCl₂(OH)(H₂O)₂] + H⁺ + e⁻ ⇌ [WCl₂(OH)₂(H₂O)₂].", "ωB97M-V": -0.46, "PBE0-D3(BJ)": -0.57, "r²SCAN-D4": -0.76}], "agreement": {"margin": 0.05, "all methods": {"on_each_member's_sign": {"agree": 2, "disagree": 0}, "on_each_pair's_order": {"agree": 0, "disagree": 0, "too_close_to_tell": 1}}, "PBE0-D3(BJ) against ωB97M-V": {"on_each_member's_sign": {"agree": 2, "disagree": 0}, "on_each_pair's_order": {"agree": 0, "disagree": 0, "too_close_to_tell": 1}, "mean_difference": -0.08, "mean_absolute_difference_as_percent_of_the_mean_size": 15.8, "mean_absolute_difference_in_changes_between_members_as_percent_of_their_mean_size": 66.7}, "r²SCAN-D4 against ωB97M-V": {"on_each_member's_sign": {"agree": 2, "disagree": 0}, "on_each_pair's_order": {"agree": 0, "disagree": 0, "too_close_to_tell": 1}, "mean_difference": -0.28, "mean_absolute_difference_as_percent_of_the_mean_size": 55.4, "mean_absolute_difference_in_changes_between_members_as_percent_of_their_mean_size": 44.4}}}, {"quantity": "standard potential against the hydrogen electrode, in V, with no outer waters", "methods_and_checks": ["Single points in def2-TZVPD and SMD water, with any CCSD(T) in a local approximation (DLPNO) and near its basis limit, on B3LYP-D4's structures and vibrations of the lowest forms that a learned potential proposed, at 25 °C. Each species' form was chosen by ωB97M-V, allowing for outer waters, and so needn't be its lowest without them, or in another method. Against 76 potentials that were measured, or follow from measured constants, ωB97M-V's values with no outer waters were 0.47 V off on average (83% of their mean size), with a mean error of +0.43. The other methods' average misses were: PBE0-D3(BJ) 0.36, r²SCAN-D4 0.27, LC-ωPBE-D3(BJ) 0.44, CCSD(T) 0.29 (on 12). Between like-charged cases that differ only in the ion or the ligand, the 104 changes were off by 29% of their measured mean size, and 99% of the 83 of 0.2 V or more had the right sign. Within one oxidation state, the 46 changes were off by 18% of their measured mean size, and 100% of the 35 of 0.2 V or more had the right sign. The check of ωB97M-V, whose marks were 0.3 V, 50% and 85%, was missed."], "members": [{"member": "n = 1", "note": "[WOCl(OH)₂(H₂O)₂] + H⁺ + e⁻ ⇌ [WCl(OH)₃(H₂O)₂].", "ωB97M-V": -0.57, "PBE0-D3(BJ)": -0.64, "r²SCAN-D4": -0.86, "LC-ωPBE-D3(BJ)": -0.51}, {"member": "n = 2", "note": "[WOCl₂(OH)(H₂O)₂] + H⁺ + e⁻ ⇌ [WCl₂(OH)₂(H₂O)₂].", "ωB97M-V": -0.46, "PBE0-D3(BJ)": -0.51, "r²SCAN-D4": -0.72, "LC-ωPBE-D3(BJ)": -0.39}], "agreement": {"margin": 0.05, "all methods": {"on_each_member's_sign": {"agree": 2, "disagree": 0}, "on_each_pair's_order": {"agree": 1, "disagree": 0}}, "PBE0-D3(BJ) against ωB97M-V": {"on_each_member's_sign": {"agree": 2, "disagree": 0}, "on_each_pair's_order": {"agree": 1, "disagree": 0}, "mean_difference": -0.06, "mean_absolute_difference_as_percent_of_the_mean_size": 11.7, "mean_absolute_difference_in_changes_between_members_as_percent_of_their_mean_size": 18.2}, "r²SCAN-D4 against ωB97M-V": {"on_each_member's_sign": {"agree": 2, "disagree": 0}, "on_each_pair's_order": {"agree": 1, "disagree": 0}, "mean_difference": -0.275, "mean_absolute_difference_as_percent_of_the_mean_size": 53.4, "mean_absolute_difference_in_changes_between_members_as_percent_of_their_mean_size": 27.3}, "LC-ωPBE-D3(BJ) against ωB97M-V": {"on_each_member's_sign": {"agree": 2, "disagree": 0}, "on_each_pair's_order": {"agree": 1, "disagree": 0}, "mean_difference": 0.065, "mean_absolute_difference_as_percent_of_the_mean_size": 12.6, "mean_absolute_difference_in_changes_between_members_as_percent_of_their_mean_size": 9.1}}}]}